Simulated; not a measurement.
{"material": "amorphous B₀.₆Lu₀.₄O₁.₀₉N₀.₂₇ on SiGe", "family": "amorphous insulators on silicon, germanium and other cubic channels", "design": {"channel": "SiGe", "host": "B", "guest": "Lu", "share": 0.4, "nitrogen": 0.2}, "what": "one periodic stack of amorphous B₀.₆Lu₀.₄O₁.₀₉N₀.₂₇ and SiGe(001), with two interfaces", "formula": "Lu24B36Ge44N20O76Si44", "method": "A stack is periodic, with two abrupt interfaces on SiGe(001), and has no native oxide, interlayer, hydrogen or fixed charge. The insulator has just enough extra anions to take the electrons of the faces' cut bonds. The channel is an unstrained, ordered cell of eight atoms, and not a random alloy. The insulator was melted and quenched between the faces by the learned potential PET-MAD, with every mass set to 25 u, under restraints that keep the channel whole, its back bonds free of anions, the anions apart and the film unpolarised. Then r²SCAN relaxed it for up to about eight steps at one k-point, with the channel's inner planes held, and lined up the two sides by the potentials at their atoms. The insulator's edges are medians over 6 cells of the glass alone, which PET-MAD quenched and r²SCAN relaxed. They are from PBE0 with 1/ε∞ of exact exchange, in one snapshot of PET-MAD's zero-point and 300 K vibrations. The channel's edges are HSE06's at r²SCAN's lattice, with the valence edge raised as spin–orbit coupling raises r²SCAN's. The code is our DFT code, but for the channel's lattice and spin–orbit shift and the glass's ε∞, which are VASP's.", "check_against_measurements": {"summary": "This method failed its check, against internal photoemission from one group on 12 channels and photoemission from seven groups on silicon. Between channels, a change in the insulator's conduction edge over the channel's valence edge was 0.68 eV off (root mean square), where 0.5 was allowed and predicting no change gives 0.70. A change of insulator was 0.69 eV off for electrons, against 0.64, and 0.87 for holes, against 0.92. Without silica, both were about twice as far off as predicting no change. Against internal photoemission, the conduction edges of insulators other than silica lay 0.5 eV too low on silicon, on average, and 0.5 eV too high on germanium. Barriers for holes were 0.7 eV too high on average, and Al₂O₃'s and HfO₂'s on silicon 0.9 to 2.3 eV too high. Nine of the alloy channels weren't compared, SiGe among them. The channel's gap, which the barrier for electrons subtracts, is unchecked, as are the density, the permittivity and the bonds.", "properties": {}}, "caveats": ["The potential feels no long-range field, and it sets where the ions near the interface end up, and so the interface's dipole. Melting eight pairs again in r²SCAN moved their mean barriers by up to 0.7 eV, and the standard errors leave that out.", "A stack has a gap if r²SCAN gives it over 0.3 eV at its one k-point. The others are averaged in, and the mean is unsound if they are the majority.", "By our own rule, a cell is partly crystallised if its cations' strongest Bragg peak is over half a perfect crystal's. Glassy ones have 0.15 to 0.4 of it, and some lie between.", "The hybrid's gaps of these glasses can miss those of real films by about 2 eV either way. Silica's is 9.9 eV against a measured 8.9 (Afanas'ev and Stesmans, 2000)."], "this_stack": {"electron_barrier_ev": 2.502, "hole_barrier_ev": 2.754, "r2scan_gap_at_one_k_point_ev": 0.527}, "mean_of_all_stacks": {"electron_barrier_ev": null, "hole_barrier_ev": null, "percent_with_a_gap": 40.0}, "partly_crystallised": false, "strongest_bragg_peak_of_the_cations": 0.135, "mean_atom_of_the_channel_faces": {"bonds_to_insulator_anions": 2.0, "bonds_to_insulator_cations": 0.062, "bonds_along_the_face": 0.0, "share_with_under_four_bonds": 0.125}, "largest_force_left_ev_angstrom": 0.318, "quench_ps": 13.8, "structure_from_learned_potential": {"lattice_angstrom": [[11.106, 0.0, 0.0], [0.0, 11.106, 0.0], [0.0, 0.0, 31.559]], "sites_fractional": [["Si", 0.015, 0.0211, 0.4399], ["Ge", 0.2264, 0.2323, 0.4322], ["Si", 0.984, 0.4654, 0.4335], ["Ge", 0.2746, 0.7824, 0.4412], ["Si", 0.4865, 0.9708, 0.4448], ["Ge", 0.7584, 0.2697, 0.4304], ["Si", 0.5351, 0.5473, 0.4731], ["Ge", 0.7522, 0.7579, 0.4479], ["Si", 0.1165, 0.3678, 0.3873], ["Ge", 0.3899, 0.1194, 0.3984], ["Si", 0.1257, 0.8827, 0.3964], ["Ge", 0.3928, 0.6169, 0.4049], ["Si", 0.6038, 0.397, 0.4003], ["Ge", 0.879, 0.1201, 0.3923], ["Si", 0.6203, 0.8674, 0.3974], ["Ge", 0.876, 0.6266, 0.3991], ["Si", 0.997, 0.2431, 0.3475], ["Ge", 0.2508, 0.0058, 0.3523], ["Si", 0.0048, 0.7496, 0.3543], ["Ge", 0.2536, 0.5064, 0.3542], ["Si", 0.5071, 0.2541, 0.3541], ["Ge", 0.7415, 0.9953, 0.3525], ["Si", 0.5001, 0.7433, 0.3537], ["Ge", 0.7443, 0.5009, 0.3538], ["Si", 0.1223, 0.125, 0.3079], ["Ge", 0.3778, 0.375, 0.3079], ["Si", 0.1223, 0.625, 0.3079], ["Ge", 0.3778, 0.875, 0.3079], ["Si", 0.6223, 0.125, 0.3079], ["Ge", 0.8778, 0.375, 0.3079], ["Si", 0.6223, 0.625, 0.3079], ["Ge", 0.8778, 0.875, 0.3079], ["Si", 0.0027, 0.0, 0.2639], ["Ge", 0.2472, 0.25, 0.2639], ["Si", 0.0027, 0.5, 0.2639], ["Ge", 0.2472, 0.75, 0.2639], ["Si", 0.5027, 0.0, 0.2639], ["Ge", 0.7472, 0.25, 0.2639], ["Si", 0.5027, 0.5, 0.2639], ["Ge", 0.7472, 0.75, 0.2639], ["Si", 0.1223, 0.375, 0.2199], ["Ge", 0.3778, 0.125, 0.2199], ["Si", 0.1223, 0.875, 0.2199], ["Ge", 0.3778, 0.625, 0.2199], ["Si", 0.6223, 0.375, 0.2199], ["Ge", 0.8778, 0.125, 0.2199], ["Si", 0.6223, 0.875, 0.2199], ["Ge", 0.8778, 0.625, 0.2199], ["Si", 0.0027, 0.25, 0.176], ["Ge", 0.2472, 0.0, 0.176], ["Si", 0.0027, 0.75, 0.176], ["Ge", 0.2472, 0.5, 0.176], ["Si", 0.5027, 0.25, 0.176], ["Ge", 0.7472, 0.0, 0.176], ["Si", 0.5027, 0.75, 0.176], ["Ge", 0.7472, 0.5, 0.176], ["Si", 0.1223, 0.125, 0.132], ["Ge", 0.3778, 0.375, 0.132], ["Si", 0.1223, 0.625, 0.132], ["Ge", 0.3778, 0.875, 0.132], ["Si", 0.6223, 0.125, 0.132], ["Ge", 0.8778, 0.375, 0.132], ["Si", 0.6223, 0.625, 0.132], ["Ge", 0.8778, 0.875, 0.132], ["Si", 0.0032, 0.0014, 0.0873], ["Ge", 0.2507, 0.2488, 0.087], ["Si", 0.0077, 0.4991, 0.0897], ["Ge", 0.246, 0.7541, 0.0902], ["Si", 0.5057, 0.998, 0.0887], ["Ge", 0.7488, 0.2456, 0.0876], ["Si", 0.5093, 0.4941, 0.0878], ["Ge", 0.7514, 0.7458, 0.0868], ["Si", 0.1353, 0.3877, 0.0453], ["Ge", 0.3818, 0.1193, 0.044], ["Si", 0.1269, 0.8802, 0.0444], ["Ge", 0.3922, 0.6389, 0.0521], ["Si", 0.6263, 0.3661, 0.0415], ["Ge", 0.8865, 0.1299, 0.0429], ["Si", 0.632, 0.8808, 0.045], ["Ge", 0.8865, 0.6179, 0.0446], ["Si", 0.0033, 0.2731, 0.005], ["Ge", 0.2779, 0.9727, 0.9966], ["Si", 0.0292, 0.7317, 0.0059], ["Ge", 0.2566, 0.5409, 0.0049], ["Si", 0.5241, 0.2155, 0.0001], ["Ge", 0.7454, 0.0119, 0.9976], ["Si", 0.4926, 0.7735, 0.006], ["Ge", 0.7854, 0.466, 0.0003], ["Lu", 0.4039, 0.1706, 0.7505], ["O", 0.4462, 0.1122, 0.8678], ["O", 0.6433, 0.6467, 0.4681], ["B", 0.6031, 0.7935, 0.5969], ["O", 0.7331, 0.2003, 0.4838], ["O", 0.2968, 0.2971, 0.705], ["O", 0.921, 0.3012, 0.8774], ["B", 0.1534, 0.7903, 0.5234], ["Lu", 0.5983, 0.181, 0.9059], ["O", 0.9037, 0.3635, 0.9848], ["N", 0.2401, 0.5179, 0.516], ["Lu", 0.4987, 0.9367, 0.6609], ["O", 0.458, 0.0622, 0.61], ["Lu", 0.1452, 0.5768, 0.5802], ["O", 0.7686, 0.3454, 0.677], ["B", 0.9132, 0.6817, 0.8871], ["O", 0.2709, 0.7846, 0.7513], ["Lu", 0.2518, 0.2471, 0.9432], ["B", 0.9234, 0.5187, 0.5612], ["O", 0.7068, 0.0457, 0.5339], ["Lu", 0.5566, 0.5295, 0.9278], ["B", 0.6471, 0.0869, 0.8], ["O", 0.919, 0.094, 0.8625], ["B", 0.0167, 0.4255, 0.7646], ["B", 0.9632, 0.081, 0.6634], ["Lu", 0.454, 0.6064, 0.6442], ["O", 0.6845, 0.6053, 0.8762], ["Lu", 0.1281, 0.4467, 0.6779], ["O", 0.6041, 0.9825, 0.8857], ["O", 0.4846, 0.7835, 0.6118], ["O", 0.1831, 0.8945, 0.6931], ["N", 0.8743, 0.7906, 0.8983], ["O", 0.7105, 0.1399, 0.8316], ["B", 0.2036, 0.1567, 0.8519], ["O", 0.0223, 0.0759, 0.6273], ["O", 0.2517, 0.037, 0.7652], ["Lu", 0.0801, 0.2399, 0.5948], ["N", 0.3911, 0.3938, 0.7647], ["B", 0.871, 0.8414, 0.9405], ["O", 0.6395, 0.785, 0.8393], ["O", 0.7379, 0.5037, 0.9493], ["B", 0.2506, 0.5175, 0.9221], ["Lu", 0.6335, 0.5702, 0.5525], ["O", 0.5909, 0.1497, 0.7693], ["O", 0.2592, 0.8616, 0.8935], ["O", 0.4495, 0.255, 0.9576], ["O", 0.8584, 0.1565, 0.6676], ["B", 0.2735, 0.8241, 0.7105], ["Lu", 0.8645, 0.3146, 0.5245], ["O", 0.2166, 0.3923, 0.6147], ["Lu", 0.4103, 0.8063, 0.5377], ["Lu", 0.7829, 0.9404, 0.8559], ["B", 0.1157, 0.2054, 0.4944], ["N", 0.3895, 0.8767, 0.4698], ["Lu", 0.7258, 0.7816, 0.7503], ["O", 0.8322, 0.1843, 0.5714], ["O", 0.1844, 0.2404, 0.8815], ["O", 0.1153, 0.4533, 0.7437], ["B", 0.501, 0.005, 0.863], ["O", 0.8832, 0.3674, 0.4555], ["O", 0.094, 0.2039, 0.9741], ["B", 0.8152, 0.0748, 0.5541], ["Lu", 0.3815, 0.2114, 0.6465], ["N", 0.3834, 0.8574, 0.9826], ["Lu", 0.8808, 0.2301, 0.8085], ["O", 0.1701, 0.4277, 0.9263], ["B", 0.5605, 0.8583, 0.8107], ["N", 0.0949, 0.6143, 0.6495], ["Lu", 0.1393, 0.9331, 0.5891], ["B", 0.605, 0.6906, 0.8649], ["B", 0.3362, 0.4306, 0.6065], ["O", 0.2022, 0.1933, 0.8104], ["O", 0.5965, 0.4393, 0.5003], ["O", 0.6244, 0.1185, 0.9797], ["O", 0.0208, 0.8292, 0.6333], ["O", 0.5351, 0.7882, 0.7745], ["O", 0.3273, 0.9669, 0.5612], ["O", 0.0288, 0.8421, 0.743], ["O", 0.8474, 0.1254, 0.7511], ["N", 0.1699, 0.721, 0.4826], ["O", 0.8672, 0.8487, 0.7938], ["B", 0.8693, 0.2851, 0.6656], ["O", 0.2436, 0.6021, 0.8877], ["B", 0.968, 0.9474, 0.5185], ["O", 0.7752, 0.7302, 0.6833], ["N", 0.2213, 0.7531, 0.5604], ["O", 0.6216, 0.7665, 0.5562], ["O", 0.9025, 0.4504, 0.748], ["O", 0.9495, 0.8034, 0.9711], ["O", 0.4599, 0.9183, 0.8322], ["B", 0.0517, 0.7224, 0.6416], ["O", 0.2133, 0.0368, 0.8617], ["O", 0.5724, 0.0525, 0.4764], ["O", 0.1376, 0.6477, 0.9869], ["B", 0.3552, 0.5524, 0.5365], ["N", 0.0856, 0.4973, 0.4731], ["O", 0.0382, 0.2064, 0.5275], ["O", 0.7427, 0.5822, 0.7594], ["O", 0.79, 0.9323, 0.9492], ["N", 0.68, 0.9236, 0.6975], ["O", 0.02, 0.3669, 0.8031], ["O", 0.4936, 0.6779, 0.8832], ["O", 0.9834, 0.3271, 0.6559], ["Lu", 0.2583, 0.8608, 0.8146], ["O", 0.5516, 0.6026, 0.7034], ["B", 0.8789, 0.1832, 0.8893], ["O", 0.3754, 0.7921, 0.6881], ["O", 0.8071, 0.4853, 0.5505], ["Lu", 0.3652, 0.7372, 0.927], ["B", 0.0727, 0.9164, 0.7121], ["Lu", 0.7727, 0.4387, 0.8785], ["B", 0.3458, 0.058, 0.5886], ["B", 0.7199, 0.8334, 0.6683], ["N", 0.9993, 0.0245, 0.7034], ["O", 0.4281, 0.3904, 0.6316], ["B", 0.1651, 0.1072, 0.7809], ["N", 0.4838, 0.1129, 0.6944], ["O", 0.7806, 0.4139, 0.8091], ["N", 0.0774, 0.8918, 0.5264], ["N", 0.2468, 0.131, 0.6029], ["O", 0.32, 0.6713, 0.8201], ["Lu", 0.4168, 0.6529, 0.7484], ["O", 0.0412, 0.1078, 0.7746], ["B", 0.9896, 0.8454, 0.7856], ["O", 0.3226, 0.5125, 0.7019], ["N", 0.1153, 0.1248, 0.4586], ["N", 0.2689, 0.4567, 0.8332], ["Lu", 0.0868, 0.408, 0.8641], ["B", 0.1811, 0.4211, 0.4931], ["O", 0.6284, 0.5664, 0.6214], ["N", 0.2095, 0.2971, 0.4887], ["O", 0.9665, 0.6293, 0.5636], ["O", 0.5428, 0.6899, 0.9681], ["B", 0.6693, 0.0978, 0.4974], ["O", 0.9486, 0.575, 0.8781], ["O", 0.7896, 0.1754, 0.9171], ["B", 0.8036, 0.4851, 0.7738], ["O", 0.9249, 0.9793, 0.4784], ["B", 0.9582, 0.0823, 0.7413], ["O", 0.0003, 0.4177, 0.5666], ["B", 0.2826, 0.5812, 0.8447], ["B", 0.1628, 0.5949, 0.4879], ["Lu", 0.684, 0.1187, 0.7067], ["O", 0.6829, 0.847, 0.6255], ["B", 0.2407, 0.9789, 0.9003], ["O", 0.9038, 0.9879, 0.5538], ["B", 0.3365, 0.4047, 0.7221], ["N", 0.4476, 0.6113, 0.5134], ["Lu", 0.7179, 0.5412, 0.6805], ["N", 0.3626, 0.535, 0.5819], ["O", 0.6523, 0.959, 0.7991], ["B", 0.3239, 0.4211, 0.7978], ["N", 0.3415, 0.5396, 0.9529], ["O", 0.6024, 0.3684, 0.8932], ["O", 0.2494, 0.0395, 0.9389], ["O", 0.0718, 0.8472, 0.8166]]}, "structure_after_r2scan": {"lattice_angstrom": [[11.106, 0.0, 0.0], [0.0, 11.106, 0.0], [0.0, 0.0, 31.559]], "sites_fractional": [["Si", 0.0091, 0.0171, 0.4374], ["Ge", 0.2203, 0.2276, 0.431], ["Si", 0.9769, 0.4657, 0.432], ["Ge", 0.2749, 0.7819, 0.4405], ["Si", 0.4845, 0.9654, 0.4433], ["Ge", 0.7565, 0.2675, 0.4287], ["Si", 0.5634, 0.5164, 0.4729], ["Ge", 0.7425, 0.7457, 0.4533], ["Si", 0.1118, 0.365, 0.3873], ["Ge", 0.3848, 0.1159, 0.3988], ["Si", 0.1229, 0.8783, 0.3943], ["Ge", 0.3775, 0.6231, 0.3976], ["Si", 0.5984, 0.3933, 0.4003], ["Ge", 0.8743, 0.1173, 0.39], ["Si", 0.6237, 0.8622, 0.3988], ["Ge", 0.8731, 0.6323, 0.3998], ["Si", 0.9951, 0.2415, 0.3469], ["Ge", 0.2489, 0.0033, 0.3517], ["Si", 0.0022, 0.7457, 0.353], ["Ge", 0.2465, 0.5003, 0.3518], ["Si", 0.5015, 0.2503, 0.354], ["Ge", 0.736, 0.9908, 0.3517], ["Si", 0.5031, 0.7461, 0.3527], ["Ge", 0.744, 0.503, 0.3547], ["Si", 0.1223, 0.125, 0.3079], ["Ge", 0.3778, 0.375, 0.3079], ["Si", 0.1223, 0.625, 0.3079], ["Ge", 0.3778, 0.875, 0.3079], ["Si", 0.6223, 0.125, 0.3079], ["Ge", 0.8778, 0.375, 0.3079], ["Si", 0.6223, 0.625, 0.3079], ["Ge", 0.8778, 0.875, 0.3079], ["Si", 0.0027, 0.0, 0.2639], ["Ge", 0.2472, 0.25, 0.2639], ["Si", 0.0027, 0.5, 0.2639], ["Ge", 0.2472, 0.75, 0.2639], ["Si", 0.5027, 0.0, 0.2639], ["Ge", 0.7472, 0.25, 0.2639], ["Si", 0.5027, 0.5, 0.2639], ["Ge", 0.7472, 0.75, 0.2639], ["Si", 0.1223, 0.375, 0.2199], ["Ge", 0.3778, 0.125, 0.2199], ["Si", 0.1223, 0.875, 0.2199], ["Ge", 0.3778, 0.625, 0.2199], ["Si", 0.6223, 0.375, 0.2199], ["Ge", 0.8778, 0.125, 0.2199], ["Si", 0.6223, 0.875, 0.2199], ["Ge", 0.8778, 0.625, 0.2199], ["Si", 0.0027, 0.25, 0.176], ["Ge", 0.2472, 0.0, 0.176], ["Si", 0.0027, 0.75, 0.176], ["Ge", 0.2472, 0.5, 0.176], ["Si", 0.5027, 0.25, 0.176], ["Ge", 0.7472, 0.0, 0.176], ["Si", 0.5027, 0.75, 0.176], ["Ge", 0.7472, 0.5, 0.176], ["Si", 0.1223, 0.125, 0.132], ["Ge", 0.3778, 0.375, 0.132], ["Si", 0.1223, 0.625, 0.132], ["Ge", 0.3778, 0.875, 0.132], ["Si", 0.6223, 0.125, 0.132], ["Ge", 0.8778, 0.375, 0.132], ["Si", 0.6223, 0.625, 0.132], ["Ge", 0.8778, 0.875, 0.132], ["Si", 0.9994, 0.0043, 0.0874], ["Ge", 0.247, 0.2531, 0.0874], ["Si", 0.0014, 0.5043, 0.0891], ["Ge", 0.2437, 0.7555, 0.0903], ["Si", 0.5036, 0.9996, 0.0888], ["Ge", 0.7482, 0.2455, 0.0883], ["Si", 0.5044, 0.4968, 0.0885], ["Ge", 0.7492, 0.7491, 0.0867], ["Si", 0.1254, 0.3877, 0.0449], ["Ge", 0.3786, 0.1239, 0.0451], ["Si", 0.124, 0.8839, 0.0451], ["Ge", 0.3862, 0.6381, 0.0507], ["Si", 0.6223, 0.3677, 0.0442], ["Ge", 0.8818, 0.1309, 0.0415], ["Si", 0.6262, 0.88, 0.0438], ["Ge", 0.8814, 0.6245, 0.0426], ["Si", 0.99, 0.2792, 0.0025], ["Ge", 0.2752, 0.9793, 0.9995], ["Si", 0.0245, 0.7422, 0.0044], ["Ge", 0.242, 0.544, 0.0044], ["Si", 0.5196, 0.2228, 0.0018], ["Ge", 0.7353, 0.0174, 0.9974], ["Si", 0.4825, 0.7763, 0.005], ["Ge", 0.7726, 0.4693, 0.0022], ["Lu", 0.3746, 0.1574, 0.7538], ["O", 0.4251, 0.1212, 0.8682], ["O", 0.6244, 0.6241, 0.4469], ["B", 0.5609, 0.7659, 0.6038], ["O", 0.7252, 0.1995, 0.481], ["O", 0.2534, 0.2952, 0.7087], ["O", 0.9158, 0.3051, 0.8725], ["B", 0.1385, 0.7797, 0.52], ["Lu", 0.5722, 0.1951, 0.9068], ["O", 0.8899, 0.3709, 0.9835], ["N", 0.2335, 0.5089, 0.5137], ["Lu", 0.4687, 0.9355, 0.6613], ["O", 0.4251, 0.0643, 0.6108], ["Lu", 0.1247, 0.5661, 0.5767], ["O", 0.7526, 0.3637, 0.674], ["B", 0.8932, 0.6841, 0.8875], ["O", 0.246, 0.8222, 0.7589], ["Lu", 0.2394, 0.283, 0.9503], ["B", 0.8932, 0.5081, 0.5782], ["O", 0.7023, 0.0473, 0.5318], ["Lu", 0.5267, 0.5226, 0.9288], ["B", 0.6228, 0.089, 0.8014], ["O", 0.8866, 0.0954, 0.8694], ["B", 0.9567, 0.4505, 0.7583], ["B", 0.9305, 0.0883, 0.6632], ["Lu", 0.4002, 0.6015, 0.6533], ["O", 0.6621, 0.6076, 0.8812], ["Lu", 0.1254, 0.4356, 0.6762], ["O", 0.5838, 0.994, 0.8887], ["O", 0.4395, 0.7722, 0.6164], ["O", 0.1612, 0.9329, 0.701], ["N", 0.8583, 0.7942, 0.8994], ["O", 0.6865, 0.1495, 0.8309], ["B", 0.1827, 0.1702, 0.8619], ["O", 0.987, 0.0677, 0.6271], ["O", 0.2108, 0.0608, 0.7791], ["Lu", 0.0437, 0.2324, 0.5901], ["N", 0.3648, 0.3559, 0.7709], ["B", 0.8635, 0.8507, 0.9402], ["O", 0.6135, 0.7881, 0.844], ["O", 0.7085, 0.4986, 0.9526], ["B", 0.2141, 0.5241, 0.9211], ["Lu", 0.5886, 0.539, 0.5654], ["O", 0.5619, 0.1418, 0.7694], ["O", 0.2445, 0.8761, 0.9002], ["O", 0.4452, 0.2716, 0.9602], ["O", 0.8279, 0.1679, 0.665], ["B", 0.2466, 0.8566, 0.7179], ["Lu", 0.8254, 0.3396, 0.5239], ["O", 0.1942, 0.3834, 0.6034], ["Lu", 0.3838, 0.7957, 0.5406], ["Lu", 0.7608, 0.9436, 0.8604], ["B", 0.1004, 0.2047, 0.4914], ["N", 0.3872, 0.8716, 0.4694], ["Lu", 0.6946, 0.7962, 0.756], ["O", 0.8249, 0.1922, 0.568], ["O", 0.2089, 0.262, 0.8869], ["O", 0.0375, 0.4837, 0.73], ["B", 0.4797, 0.0136, 0.8661], ["O", 0.8732, 0.3703, 0.453], ["O", 0.0728, 0.2153, 0.9679], ["B", 0.8106, 0.0818, 0.5509], ["Lu", 0.3385, 0.2064, 0.6484], ["N", 0.3738, 0.8619, 0.9827], ["Lu", 0.8444, 0.2511, 0.8078], ["O", 0.1252, 0.4437, 0.9232], ["B", 0.5347, 0.8622, 0.8161], ["N", 0.1709, 0.6078, 0.6456], ["Lu", 0.1107, 0.931, 0.5882], ["B", 0.5809, 0.6892, 0.8684], ["B", 0.3153, 0.422, 0.6038], ["O", 0.1304, 0.2078, 0.8242], ["O", 0.6506, 0.4374, 0.504], ["O", 0.6171, 0.1266, 0.9793], ["O", 0.0579, 0.811, 0.6402], ["O", 0.5064, 0.7981, 0.779], ["O", 0.3039, 0.9568, 0.5616], ["O", 0.0018, 0.8656, 0.7467], ["O", 0.8101, 0.1496, 0.7492], ["N", 0.1686, 0.7142, 0.4787], ["O", 0.8403, 0.8608, 0.797], ["B", 0.848, 0.296, 0.6631], ["O", 0.2156, 0.6153, 0.8886], ["B", 0.9573, 0.9436, 0.5145], ["O", 0.7403, 0.7309, 0.6901], ["N", 0.1998, 0.7393, 0.5575], ["O", 0.5785, 0.7323, 0.5629], ["O", 0.8332, 0.4659, 0.7494], ["O", 0.9464, 0.8184, 0.9702], ["O", 0.436, 0.9247, 0.837], ["B", 0.1107, 0.7113, 0.6448], ["O", 0.1871, 0.051, 0.8712], ["O", 0.5667, 0.0514, 0.4744], ["O", 0.1335, 0.6596, 0.9838], ["B", 0.3569, 0.5194, 0.5302], ["N", 0.0749, 0.4956, 0.4726], ["O", 0.0167, 0.2117, 0.5217], ["O", 0.6905, 0.6019, 0.7717], ["O", 0.7842, 0.9458, 0.9476], ["N", 0.6513, 0.9303, 0.6979], ["O", 0.9852, 0.3955, 0.7962], ["O", 0.4647, 0.6719, 0.8829], ["O", 0.965, 0.3298, 0.6517], ["Lu", 0.2275, 0.882, 0.8238], ["O", 0.5064, 0.6116, 0.7095], ["B", 0.8584, 0.1991, 0.8893], ["O", 0.3413, 0.8107, 0.6945], ["O", 0.7748, 0.4768, 0.5723], ["Lu", 0.3428, 0.7366, 0.9295], ["B", 0.0458, 0.9425, 0.7168], ["Lu", 0.7573, 0.437, 0.8871], ["B", 0.3155, 0.052, 0.5886], ["B", 0.6854, 0.8304, 0.6721], ["N", 0.9661, 0.043, 0.7049], ["O", 0.3747, 0.3977, 0.6417], ["B", 0.1155, 0.1265, 0.7907], ["N", 0.4491, 0.113, 0.6947], ["O", 0.7442, 0.4249, 0.8162], ["N", 0.059, 0.8776, 0.5233], ["N", 0.2116, 0.1207, 0.6008], ["O", 0.2866, 0.6887, 0.8216], ["Lu", 0.3775, 0.6765, 0.7543], ["O", 0.9984, 0.1285, 0.7762], ["B", 0.9625, 0.8637, 0.7893], ["O", 0.2891, 0.5066, 0.7187], ["N", 0.1076, 0.1207, 0.4558], ["N", 0.2649, 0.4717, 0.8349], ["Lu", 0.0766, 0.4019, 0.857], ["B", 0.1694, 0.4152, 0.4917], ["O", 0.5839, 0.5691, 0.632], ["N", 0.1983, 0.2924, 0.4861], ["O", 0.9418, 0.6108, 0.5914], ["O", 0.5206, 0.6903, 0.9659], ["B", 0.6636, 0.0967, 0.4951], ["O", 0.9236, 0.5777, 0.8768], ["O", 0.7637, 0.2272, 0.9141], ["B", 0.7517, 0.5014, 0.7822], ["O", 0.9145, 0.9737, 0.4741], ["B", 0.9206, 0.1033, 0.7412], ["O", 0.9738, 0.418, 0.5624], ["B", 0.2623, 0.596, 0.8471], ["B", 0.1607, 0.5882, 0.4853], ["Lu", 0.6511, 0.123, 0.7058], ["O", 0.6406, 0.8296, 0.6299], ["B", 0.2279, 0.9938, 0.9085], ["O", 0.902, 0.997, 0.5499], ["B", 0.3032, 0.3914, 0.7316], ["N", 0.4526, 0.5649, 0.5049], ["Lu", 0.68, 0.5464, 0.6898], ["N", 0.3788, 0.4971, 0.5748], ["O", 0.6287, 0.9614, 0.8035], ["B", 0.322, 0.413, 0.8045], ["N", 0.3138, 0.5239, 0.9504], ["O", 0.5747, 0.3764, 0.8903], ["O", 0.2452, 0.0558, 0.9457], ["O", 0.0427, 0.8673, 0.8209]]}, "definitions": "The barrier for holes is the channel's valence edge less the insulator's, and that for electrons is the insulator's conduction edge less the channel's. By our own rule, the glass's valence edge passes over one filled level for every 20 anions, which in oxides usually puts it 0.2 to 0.7 eV under the highest, and with nitrogen can put it further. Its conduction edge passes over up to as many empty levels that are spread over fewer than ten atoms.", "notes_on_the_results": {"why_null": "Most of this design's stacks have no gap, so charge can cross their interfaces and pin the line-up. The mean barriers are left null, as are those of each stack with no gap."}, "run_times": ["r²SCAN and HSE06 on the channel's crystal in our DFT code (8 atoms): 40 s on 16 vCPUs (AMD EPYC).", "melt, quench and vibrations of the glass with PET-MAD, 6 runs (118 atoms): 3,430 to 3,648 s each on 4 vCPUs (AMD EPYC).", "r²SCAN relaxation of the glass in our DFT code, 6 runs (118 atoms): 251 to 971 s each on 16 vCPUs (AMD EPYC, Intel Xeon).", "levels of the glass in our DFT code, once with HSE06 and twice with dielectric-dependent PBE0, 6 runs (118 atoms): 311 to 1,486 s each on 16 vCPUs (AMD EPYC, Intel Xeon).", "melt and quench of the insulator on the channel with PET-MAD, 10 runs (244 atoms): 1,081 to 1,973 s each on 16 vCPUs (AMD EPYC, Intel Xeon).", "r²SCAN relaxation of the stack in our DFT code, 10 runs (244 atoms): 252 to 911 s each on 16 vCPUs (AMD EPYC, Intel Xeon)."]}